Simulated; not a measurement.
{"formula": "SrAgZnSn2", "space_group": "I-4m2", "property": "orbital make-up of the electronic states", "method": {"name": "r²SCAN, with Löwdin's projections of the states", "program": "our DFT code", "known_error": "In our tests on 61 crystals, our DFT code and VASP agreed within 0.05 eV on a centre and 1 point on a share nine times in ten, but another choice of orbitals often changes a share by 10 to 60% of itself, and typically moves a centre by 0.1 eV, or by 0.3 for an early metal's d and 0.7 for a metal's p."}, "notes": ["Our DFT code projects the states on free atoms' orbitals, made orthogonal by Löwdin's method, and our own script averages over energy, so counts and shares are approximate.", "A shell's centre is the mean energy of the middle 80% of its filled states, over all its element's atoms, and its marks are the means around their 10% and 90% points. Its count includes its share of the bonds, so a formally empty shell has one too.", "In our tests against measurement (in arXiv:1505.05245 and arXiv:2007.11150), r²SCAN put the d states of Zn and Cd 1.6 to 3.2 eV too high.", "Energies are from the Fermi level, and states are counted down to −12 eV, or −17 for Zn 3d, Sn 5s and Sn 5p. A shell may have gaps between its marks, so its centre is a mean and needn't be a level. Weight in a distant band can pull a mark far out, and the centre too.", "Densities of states are of both spins, and are converged to about 5%, except beside narrow peaks and in dips. Those at the Fermi level are averaged over about 0.1 eV, so beside a steep edge they take in its tail.", "The rest of the states lies in shells that aren't named, such as most elements' outer s, or in no orbital, as between the atoms. Most metals' empty p shells aren't projected on, so their neighbours' counts and shares take in part of that weight.", "The empty d shell of Sr is projected on for the shares, and not for the counts.", "The d shell of Sr is wide enough to take in part of the neighbours' states, so its weight at the Fermi level can be too high.", "These states are calculated without spin–orbit coupling, which would split Sn 5p."], "values": {"filled_shells": {"Ag 4d": {"electrons_per_atom": 9.8, "centre_eV": -5.27, "lower_mark_eV": -5.8, "upper_mark_eV": -4.3}, "Zn 3d": {"electrons_per_atom": 10.0, "centre_eV": -7.7, "lower_mark_eV": -8.0, "upper_mark_eV": -7.4}, "Sn 5s": {"electrons_per_atom": 1.6, "centre_eV": -7.71, "lower_mark_eV": -9.5, "upper_mark_eV": -2.8}, "Sn 5p": {"electrons_per_atom": 3.6, "centre_eV": -2.68, "lower_mark_eV": -6.1, "upper_mark_eV": -0.7}}, "states_at_the_fermi_level_per_eV_per_atom": 0.22, "mean_states_per_eV_per_atom_in_ranges_from_the_fermi_level": {"−1.5 to 0 eV": 0.37, "−0.3 to 0 eV": 0.23, "0 to 0.3 eV": 0.24, "0 to 1.5 eV": 0.3}, "shares_at_the_fermi_level_percent": {"Sn 5p": 57, "Sr 4d": 20, "Ag 4d": 5, "Sn 5s": 5, "Zn 3d": 1, "the rest": 13}, "states_at_the_fermi_level_per_eV_per_atom_of_its_element": {"Sr 4d": 0.22, "Ag 4d": 0.052, "Zn 3d": 0.007, "Sn 5s": 0.025, "Sn 5p": 0.32}}, "structure": {"cell": {"a": 4.613, "c": 11.805}, "sites": [["Sr", "2a", 0, 0, 0], ["Ag", "2c", 0, 0.5, 0.25], ["Zn", "2d", 0, 0.5, 0.75], ["Sn", "4e", 0, 0, 0.3796]], "relaxed_in": "r²SCAN", "starting_structure": "a calculated one from the Open Quantum Materials Database"}, "ground_state": {"method": "r²SCAN", "program": "our DFT code", "energy_above_hull_meV_per_atom": 5, "magnetic_order": "none"}, "notes_on_the_results": {"notes": ["Within 1.5 eV of the Fermi level the density of states, per eV and atom and averaged over about 0.1 eV, is highest (0.61) at the lower end of that range. Within 1.5 eV of the Fermi level it is lowest (0.16) at +0.50 eV."]}, "run_times": {"this_property": ["Our DFT code, r²SCAN single point with density of states, 2 runs (5 atoms, 8×8×8 k-mesh, 15×15×15 k-mesh for the density of states): 70 to 71 s each on 4 vCPUs (AMD EPYC).", "Of these, the runs added for the analysis of the shells (methods run: r²SCAN) used 4.7 vCPU-minutes.", "Of these, the runs added for the analysis of the Fermi level (methods run: r²SCAN) used 4.7 vCPU-minutes.", "A calculation may also rest on runs that weren't added for it."]}}